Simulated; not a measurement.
{"formula": "Mg(OH)2", "space_group": "P-3m1", "property": "relaxed structure and ground state", "method": {"name": "vdW-DF-cx", "program": "VASP 6.6.1", "in_general": "The crystal is relaxed with density functional theory in VASP, a plane-wave PAW code, using vdW-DF-cx, a nonlocal van der Waals functional, with spin. DFT starts from a learned potential's guess (PET-MAD or PET-OMat) where that lies near the starting structure, and from the starting structure too where the guess goes far. A few collinear magnetic orders are tried wherever a moment survives, and the relaxation keeps the starting symmetry unless such an order lowers it. All this is at 0 K, for perfectly ordered crystals, without zero-point energy, spin–orbit coupling or a Hubbard U. VASP gives the energies, forces and stresses, and our own optimiser moves the atoms and the cell, with the stress corrected for the finite cutoff."}, "structure": {"cell": {"a": 3.164, "c": 4.638}, "sites": [["Mg", "1a", 0, 0, 0], ["O", "2d", "1/3", "2/3", 0.2249], ["H", "2d", "1/3", "2/3", 0.4346]], "relaxed_in": "vdW-DF-cx", "starting_structure": "a measured one from the Crystallography Open Database", "before_relaxation": {"space_group": "P-3m1", "cell": {"a": 3.142, "c": 4.766}, "sites": [["Mg", "1a", 0, 0, 0], ["O", "2d", "1/3", "2/3", 0.2216], ["H", "2d", "1/3", "2/3", 0.4303]]}}, "values": {"volume_Å3_per_atom": 8.04, "density_g_per_cm3": 2.41, "formation_energy_eV_per_atom": -1.781, "band_gap_eV": 4.47, "least_direct_gap_eV": 4.47, "magnetic_order": "none"}, "measured": ["Measured at an unlisted temperature: a = 3.142 Å and c = 4.766 Å (Neues Jahrbuch für Mineralogie. Monatshefte, page 137, 1967; COD 1000054). The relaxed volume is 1.3% smaller. In the measured cell, the relaxed fractional coordinates put every atom within 0.02 Å of its measured place."], "notes_on_the_results": {"notes": ["Relaxed Mg(OH)₂: space group P-3m1, 5 atoms in the primitive cell, 8.04 Å³ per atom, 2.41 g/cm³", "Neighbours: Mg has 6 O at 2.10 Å [MgO₆ octahedron, angles 82 to 98°]. O has 1 H at 0.97 Å and 3 Mg at 2.10 Å. H has 1 O at 0.97 Å, and faces 3 O at 2.41 Å (O–H···O 131°). The shortest Mg–Mg distance is 3.16 Å.", "The strongest bonds, judged by their lengths, form layers, and the shortest contact between those is H–H at 1.92 Å. Between atoms other than H it is O–O at 3.14 Å.", "Formation energy: −1.781 eV per atom, from hcp Mg (space group P6_3/mmc), O₂ molecules and H₂ molecules.", "Magnetism: no moments survive from a start with parallel spins.", "Band gap (vdW-DF-cx): 4.47 eV, direct, at Γ."]}, "run_times": {"this_calculation": ["VASP, vdW-DF-cx single point (5 atoms, 144 k-points, spin-polarised, light settings): 13 s on 16 vCPUs (AMD EPYC).", "The learned potential PET-OMat, finite-difference Hessian to precondition DFT's relaxation, 2 runs (5 atoms): 8 to 10 s each on 4 vCPUs (AMD EPYC).", "VASP, vdW-DF-cx relaxation, 2 runs (5 atoms): 25 s (144 k-points, 4 steps) and 41 s (700 k-points, 3 steps) on 16 vCPUs (AMD EPYC).", "VASP, vdW-DF-cx single point with band energies (5 atoms, 245 k-points, bands at 196 k-points): 20 s on 16 vCPUs (AMD EPYC).", "Together these used 28 vCPU-minutes."]}}